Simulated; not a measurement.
{"formula": "Na2Ga3Sb3", "space_group": "Pnma", "property": "relaxed structure and formation energy", "method": {"name": "r²SCAN+rVV10", "program": "dft"}, "notes": ["A learned potential took the relaxation's first steps, and DFT finished it. No distortion of lower symmetry was looked for, except any that an order of spins or orbitals brings, so the crystal may be unstable against one.", "The values with spin–orbit coupling rest on a further run, with no atom moved. All the others leave it out.", "The hull is built from a list of measured and predicted phases of these elements, in the same method. Most of those were relaxed by a learned potential and then loosely by DFT, which in a few left the potential's cell as it was.", "A label such as Na1 counts that element's sites, in the structure's order.", "The formation energy is relative to bcc Na, α-Ga and rhombohedral Sb.", "Our list of phases has no other structure of this formula, so none was compared.", "Without spin–orbit coupling, a narrow gap in r²SCAN+rVV10 of a compound of Sb, Te, Hg or Tl can be too wide as well as too narrow."], "caution": "Some of these results are doubtful; see the notes after them.", "structure": {"cell": {"a": 26.727, "b": 4.283, "c": 7.23}, "sites": [["Na", "4c", 0.0032, 0.25, 0.2213], ["Na", "4c", 0.183, 0.25, 0.2503], ["Ga", "4c", 0.1223, 0.25, 0.8968], ["Ga", "4c", 0.2923, 0.25, 0.0677], ["Ga", "4c", 0.3814, 0.25, 0.9521], ["Sb", "4c", 0.0718, 0.25, 0.5861], ["Sb", "4c", 0.2197, 0.25, 0.792], ["Sb", "4c", 0.4071, 0.25, 0.59]], "relaxed_in": "r²SCAN+rVV10", "before_relaxation": {"source": "a calculated one from the Materials Project", "space_group": "Pnma", "cell": {"a": 26.934, "b": 4.308, "c": 7.256}, "sites": [["Na", "4c", 0.003, 0.25, 0.2236], ["Na", "4c", 0.1831, 0.25, 0.2507], ["Ga", "4c", 0.1224, 0.25, 0.8988], ["Ga", "4c", 0.2923, 0.25, 0.0689], ["Ga", "4c", 0.3811, 0.25, 0.9529], ["Sb", "4c", 0.0726, 0.25, 0.5871], ["Sb", "4c", 0.2196, 0.25, 0.7932], ["Sb", "4c", 0.407, 0.25, 0.5912]]}}, "values": {"formation_energy_eV_per_atom": -0.351, "energy_above_hull_meV_per_atom": 0, "cohesive_energy_eV_per_atom": 2.82, "band_gap_eV": 0.61, "gap_is_direct": false, "least_direct_gap_eV": 0.65, "density_g_per_cm3": 4.98, "volume_Å3_per_atom": 25.86, "magnetic_order": "none", "formation_energy_with_spin_orbit_eV_per_atom": -0.351, "band_gap_with_spin_orbit_eV": 0.55, "least_direct_gap_with_spin_orbit_eV": 0.59, "dimensions_of_bonding": 3, "is_polar": false, "nearest_neighbours_Å": {"Ga–Ga": 2.52, "Ga–Sb": 2.62, "Na–Ga": 3.03, "Na–Sb": 3.21}, "neighbours": {"Na1": "6 Sb at 3.21 to 3.41 Å and 2 Na at 3.85 Å", "Na2": "6 Ga at 3.03 to 3.21 Å and 5 Sb (2 at 3.38, 2 at 3.43 and 1 at 3.46 Å) [1 more Sb at 3.84 Å]", "Ga1": "4 Sb (1 at 2.62, 2 at 2.67 and 1 at 2.71 Å) and 1 Na at 3.03 Å", "Ga2": "1 Ga at 2.52 Å, 3 Sb (2 at 2.70 and 1 at 2.78 Å) and 3 Na (1 at 3.20 and 2 at 3.21 Å)", "Ga3": "1 Ga at 2.52 Å, 3 Sb (2 at 2.66 and 1 at 2.71 Å) and 2 Na at 3.11 Å", "Sb1": "3 Ga (1 at 2.62 and 2 at 2.66 Å) and 3 Na (1 at 3.21 and 2 at 3.25 Å) [1 more Na at 3.84 Å]", "Sb2": "4 Ga (2 at 2.70, 1 at 2.71 and 1 at 2.78 Å) and 3 Na (2 at 3.38 and 1 at 3.46 Å) [1 more Na at 4.04 Å]", "Sb3": "3 Ga (2 at 2.67 and 1 at 2.71 Å) and 5 Na (2 at 3.35, 1 at 3.41 and 2 at 3.43 Å)"}, "lowest_mixture_of_other_formulas": [{"formula": "Na7Ga2Sb5", "space_group": "P2_1/m", "share_of_atoms": 0.452, "formation_energy_eV_per_atom": -0.474, "structure_is_by_analogy": true}, {"formula": "GaSb", "space_group": "F-43m", "share_of_atoms": 0.427, "formation_energy_eV_per_atom": -0.206, "structure_is_from": "the Materials Project"}, {"formula": "NaGa4", "space_group": "I4/mmm", "share_of_atoms": 0.121, "formation_energy_eV_per_atom": -0.179, "structure_is_from": "the Materials Project"}], "energy_above_that_mixture_meV_per_atom": -27}, "notes_on_the_results": {"notes": ["With a gap as narrow as this crystal's, r²SCAN+rVV10 can put the wrong valley lowest, as it does in Ge.", "The relaxed crystal is itself among the listed phases, one from the Materials Project, and the Materials Project or the COD lists a sample in its space group.", "No moments survive from a start with parallel spins.", "The band gap is indirect, from Γ to a point near k = (0, 0, 0.07). At their nearest, the two edges' k-points lie 0.06 Å⁻¹ apart. The least direct gap lies at a point near k = (0, 0, 0.03). Here k is in the reciprocal axes of the conventional cell."], "on_the_method": {"known_error": "On compounds with a large volume per atom in our tests, it missed measured formation enthalpies by 0.06 eV per atom and volumes by 1.7% on average. Its competing phases and elements may have used any of our builds. Put on one zero, their energies agreed within 0.13 meV per atom in nine of ten, but about one magnetic run in fifty ended in another state."}}, "run_times": {"relaxation_and_ground_state": ["The learned potential PET-MAD, first guess at the structure, which DFT may not use (32 atoms): 21 s on 4 vCPUs (AMD EPYC).", "r²SCAN+rVV10 single point, 2 runs (32 atoms): 15 s (18 k-points, spin-polarised) and 19 s (48 k-points) on 16 vCPUs (AMD EPYC).", "r²SCAN+rVV10 single point (32 atoms, 18 k-points): 22 s on 4 vCPUs (AMD EPYC).", "r²SCAN+rVV10 relaxation (32 atoms, 24 k-points, 7 steps): 24 s on 16 vCPUs (AMD EPYC).", "r²SCAN+rVV10 single point with band energies, 4 runs (32 atoms, 30 k-points): from 14 s (bands at 8 k-points) to 36 s (bands at 54 k-points) on 16 vCPUs (AMD EPYC), summing to 79 s.", "r²SCAN+rVV10+SOC single point with band energies (32 atoms, 18 k-points, bands at 15 k-points): 61 s on 16 vCPUs (AMD EPYC).", "Together these used 56 vCPU-minutes."]}}